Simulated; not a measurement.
{"formula": "LaCeBr5", "space_group": "P2_1/m", "property": "effective masses", "method": {"name": "r²SCAN+U without spin–orbit coupling or phonons, as the bare bands' conductivity masses, averaged over each edge's carriers at 300 K", "program": "The DFT code and BoltzTraP2 26.3.1"}, "notes": ["A carrier's mass is the harmonic mean over directions.", "The distance to the next band is the least at one k-point, among the states within 0.1 eV of the edge.", "A density-of-states mass is that of one band with both spins which would hold as many carriers.", "The moments are held in their order, which a real crystal may have lost at 300 K. Another order, even of nearly the same energy, can halve or double a heavy mass.", "Values are capped at 50 mₑ. A heavier mass is only rough, and the interpolation's noise can make it far too light.", "These masses can depend strongly on the U, and with the same U two codes differed by a quarter in one of our tests. Real carriers in such a crystal may hop as small polarons, which are left out.", "Coordinates of k are in the reciprocal axes of the conventional cell.", "The remaining notes are on the crystal's structure and ground state.", "In our tests on UO₂, CeO₂ and CeF₃, the gap in r²SCAN+U was about 1 to 3 eV too narrow (against the measured gaps in Chen and Kaltsoyannis, J. Phys. Chem. C 126, 11426, 2022; Lukens et al., Chemical Science, 2023; and Itoh et al., Journal of Luminescence, 2009).", "r²SCAN+U can choose the wrong magnetic order, or give one to a crystal that really has none."], "caution": "Some of these results are doubtful; see the notes after them.", "structure": {"cell": {"a": 7.887, "b": 4.281, "c": 13.595, "beta": 90.91}, "sites": [["La", "2e", 0.068, 0.25, 0.3365], ["Ce", "2e", 0.5713, 0.25, 0.843], ["Br", "2e", 0.1508, 0.25, 0.5677], ["Br", "2e", 0.3095, 0.25, 0.0124], ["Br", "2e", 0.6573, 0.25, 0.6239], ["Br", "2e", 0.6689, 0.25, 0.2294], ["Br", "2e", 0.9554, 0.25, 0.8238]], "relaxed_in": "r²SCAN+U (U = 1 eV on Ce)", "starting_structure": "a calculated one from the Alexandria database"}, "values": {"electron_mass_mₑ": 47, "electron_masses_by_direction_mₑ": {"along b": 20, "at 2° from a": "over 50", "at 2° from the normal to the ab plane": "over 50"}, "electron_density_of_states_mass_mₑ": 11, "effective_density_of_conduction_states_at_300_K_per_cm3": 9.4e+20, "conduction_bottom_at": "zone-boundary point k = (0.5, 0, 0)", "distance_to_the_next_conduction_band_of_its_spin_eV": 0.0, "distance_to_the_conduction_bottom_of_the_other_spin_eV": 0.08, "hole_mass_mₑ": 4.2, "hole_masses_by_direction_mₑ": {"at 2° from a": 2.4, "along b": 4.0, "at 2° from the normal to the ab plane": 18}, "hole_density_of_states_mass_mₑ": 3.0, "effective_density_of_valence_states_at_300_K_per_cm3": 1.3e+20, "valence_top_at": "zone-boundary point k = (0.5, 0, −0.5)", "distance_to_the_next_valence_band_of_its_spin_eV": 0.0, "distance_to_the_valence_top_of_the_other_spin_eV": "over 3"}, "ground_state": {"method": "r²SCAN+U", "program": "dft", "energy_above_hull_meV_per_atom": 1, "magnetic_order": "ferromagnetic", "kind_of_order_is_decided_in_this_method": false}, "notes_on_the_results": {"notes": ["The conduction band comes within 0.02 eV of its bottom at the zone-boundary point k = (0.5, 0, −0.5) too.", "Electrons, whose edge lies at the zone-boundary point k = (0.5, 0, 0): 19.7 mₑ along b, 80 at 2° from a and 850 at 2° from the normal to the ab plane, with a harmonic mean of 46.6. Their band comes within 0.02 eV of that edge at the zone-boundary point k = (0.5, 0, −0.5), where the gap counts as direct. Their density-of-states mass, that of one band with both spins which would hold as many carriers as all their valleys do, is 11.2 mₑ. At the edge's own wavevector, the next band of its spin lies 0.10 eV higher. Among the states within 0.1 eV of the edge, that vertical distance falls to zero. The other spin's edge lies about 0.08 eV higher.", "Holes, whose edge lies at the zone-boundary point k = (0.5, 0, −0.5): 2.43 mₑ at 2° from a, 3.98 along b and 18.0 at 2° from the normal to the ab plane, with a harmonic mean of 4.17. Their density-of-states mass, that of one band with both spins which would hold as many carriers as all their valleys do, is 2.97 mₑ. At the edge's own wavevector, the next band of its spin lies 0.05 eV lower. Among the states within 0.1 eV of the edge, that vertical distance falls to zero. The other spin's edge lies about 3.16 eV lower.", "HSE06 puts the conduction bottom at Γ, so the electrons' masses may differ from these.", "HSE06 puts the valence top near k = (0, 0.26, 0.49), so the holes' masses may differ from these.", "The gap of these bands, 0.46 eV, is well under HSE06's, 0.86, so their edges may be other states than the real ones, or have other shapes.", "The conduction band may be cerium's 4f, which r²SCAN misplaces.", "The remaining notes are on the crystal's structure and ground state.", "The magnetic order is undecided, since the lowest states are too close to rank with confidence.", "The gap depends on the order: in r²SCAN+U and on the same k-points, another state, with opposed spins and no net moment, has a gap that is 0.08 eV wider."], "on_the_method": {"known_error": "We have no test on magnets or on bands as narrow as its electrons' and holes', whose masses depend strongly on the functional and the U, and whose real carriers often hop as small polarons."}}, "run_times": {"this_property": ["r²SCAN+U single point with band energies, 5 runs (14 atoms, 96 k-points, spin-polarised): from 82 s (bands at 242 k-points) to 4.5 min (bands at 127 k-points) on 16 vCPUs, summing to 16 min.", "BoltzTraP2, band interpolation and Boltzmann transport (14 atoms, 12 bands, 377 irreducible k-points): 7 s on 4 vCPUs (AMD EPYC).", "Together these used 4.2 vCPU-hours."]}}